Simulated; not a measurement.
{"formula": "Zr2RuIn", "space_group": "P2/m", "property": "plasma frequency and Fermi velocity", "method": {"name": "r²SCAN", "program": "The DFT code and BoltzTraP2 26.3.1", "known_error": "In our tests on 28 metals, its plasma frequencies missed the measured ones by 13% in the median and were mostly too high, most of all in the magnets Fe and FeSn, at 1.7 and 2.6 times the measured."}, "notes": ["BoltzTraP2 interpolated the bands from 1859 irreducible k-points. The sums over the Fermi surface are at 300 K, without spin–orbit coupling. The plasma frequency is Drude's, unscreened. All electrons are taken to have one mean free path λ, which isn't calculated. Correlations that make electrons heavier are left out."], "values": {"plasma_frequency_eV": 3.35, "rms_fermi_velocity_1e5_m_per_s": 3.59, "resistivity_times_mean_free_path_1e-16_ohm_m2": 16.8, "lowest_plasma_frequency_eV": 2.77, "highest_plasma_frequency_eV": 3.89, "resistivity_times_mean_free_path_along_best_axis_1e-16_ohm_m2": 13.6, "resistivity_times_mean_free_path_along_worst_axis_1e-16_ohm_m2": 23.3}, "structure": {"cell": {"a": 3.18, "b": 3.169, "c": 7.916, "beta": 91.61}, "sites": [["Zr", "2m", 0.4818, 0, 0.2113], ["Ru", "1b", 0, 0.5, 0], ["In", "1f", 0, 0.5, 0.5]], "relaxed_in": "r²SCAN", "starting_structure": "a calculated one from the Alexandria database"}, "ground_state": {"method": "r²SCAN", "program": "dft", "energy_above_hull_meV_per_atom": 93, "magnetic_order": "none"}, "notes_on_the_results": {"notes": ["The plasma frequency is 3.89 eV at 5° from c, 3.30 along b and 2.77 at 5° from the normal to the bc plane, with a root mean square of 3.35. On their own k-mesh, these sums have 0.67 states per eV and atom at the Fermi level.", "The resistivity times λ is 13.6 × 10⁻¹⁶ Ω m² at 8° from c, 16.0 along b and 23.3 at 8° from the normal to the bc plane, with a harmonic mean of 16.8."]}, "run_times": {"this_property": ["r²SCAN single point with band energies, 3 runs (4 atoms, 528 k-points): from 10 s (bands at 267 k-points) to 12 s (bands at 320 k-points) on 4 vCPUs (AMD EPYC), summing to 33 s.", "r²SCAN single point with band energies, 2 runs (4 atoms, 528 k-points): 7 s (bands at 683 k-points) and 9 s (bands at 1,859 k-points) on 16 vCPUs (AMD EPYC).", "BoltzTraP2, band interpolation and Boltzmann transport, 3 runs (4 atoms, 4 bands): from 4 s (267 irreducible k-points) to 17 s (1,859 irreducible k-points) on 4 vCPUs (Intel Xeon), summing to 27 s.", "Together these used 8.3 vCPU-minutes."]}}